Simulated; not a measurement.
{"formula": "Pt2AuIn2", "space_group": "Immm", "property": "relaxed structure and formation energy", "method": {"name": "r²SCAN", "program": "our DFT code", "known_error": "On alloys and other crystals with few anions or none in our tests, it missed measured formation enthalpies by 0.05 eV per atom and volumes by 1.5% on average. Its competing phases and elements may have used any of our builds. Put on one zero, their energies agreed within 0.13 meV per atom in nine of ten, but about one magnetic run in fifty ended in another state."}, "notes": ["A learned potential took the relaxation's first steps, and DFT finished it. No distortion of lower symmetry was looked for, except any that an order of spins or orbitals brings, so the crystal may be unstable against one.", "The values with spin–orbit coupling rest on a further run, with no atom moved. All the others leave it out. In our tests on six compounds, our DFT code and VASP differed by 0.01 eV per atom on average in the coupling's effect on the formation energy.", "The hull is built from a list of measured and predicted phases of these elements, in the same method. Most of those were relaxed by a learned potential and then loosely by DFT, which in a few left the potential's cell as it was.", "In our tests the cohesive energies of 22 transition metals missed by 0.4 eV per atom on average, and a compound carries its elements' errors in proportion.", "The states at the Fermi level are averaged over about 0.1 eV.", "The formation energy is relative to fcc Pt, fcc Au and tetragonal In.", "Our list of phases has no other structure of this formula, so none was compared."], "structure": {"cell": {"a": 3.942, "b": 6.533, "c": 7.289}, "sites": [["Pt", "4g", 0, 0.292, 0], ["Au", "2b", 0, 0.5, 0.5], ["In", "4i", 0, 0, 0.2889]], "relaxed_in": "r²SCAN", "before_relaxation": {"source": "a calculated one from the Alexandria database", "space_group": "Immm", "cell": {"a": 3.991, "b": 6.573, "c": 7.352}, "sites": [["Pt", "4g", 0, 0.2918, 0], ["Au", "2b", 0, 0.5, 0.5], ["In", "4i", 0, 0, 0.2894]]}}, "values": {"formation_energy_eV_per_atom": -0.397, "energy_above_hull_meV_per_atom": 104, "cohesive_energy_eV_per_atom": 4.31, "band_gap_eV": 0.0, "states_at_fermi_level_per_eV_per_atom": 0.34, "unenhanced_sommerfeld_coefficient_mJ_per_K2_per_mol_of_atoms": 0.8, "density_g_per_cm3": 14.45, "volume_Å3_per_atom": 18.77, "magnetic_order": "none", "formation_energy_with_spin_orbit_eV_per_atom": -0.368, "band_gap_with_spin_orbit_eV": 0.0, "states_at_fermi_level_with_spin_orbit_per_eV_per_atom": 0.35, "dimensions_of_bonding": 3, "is_polar": false, "nearest_neighbours_Å": {"Pt–Pt": 2.72, "Pt–Au": 2.74, "Pt–In": 2.84}, "neighbours": {"Pt": "1 Pt at 2.72 Å, 2 Au at 2.74 Å and 6 In (2 at 2.84 and 4 at 2.85 Å)", "Au": "4 Pt at 2.74 Å and 4 In at 2.88 Å", "In": "6 Pt (2 at 2.84 and 4 at 2.85 Å), 2 Au at 2.88 Å and 1 In at 3.08 Å"}, "shortest_distances_of_other_pairs_Å": {"Au–Au": 3.94}, "lowest_mixture_of_other_formulas": [{"formula": "PtIn", "space_group": "P6_3/mmc", "share_of_atoms": 0.8, "formation_energy_eV_per_atom": -0.626, "structure_is_from": "OQMD"}, {"formula": "Au", "share_of_atoms": 0.2}], "energy_above_that_mixture_meV_per_atom": 104}, "notes_on_the_results": {"notes": ["No lower state came from starting with parallel spins."]}, "run_times": {"relaxation_and_ground_state": ["The learned potential PET-MAD, first guess at the structure, which DFT may not use (5 atoms): 16 s on 4 vCPUs (AMD EPYC).", "Our DFT code, r²SCAN single point, 5 runs (5 atoms): from 10 s (360 k-points, light settings) to 19 s (1,215 k-points) on 4 vCPUs (Intel Xeon), summing to 76 s.", "Our DFT code, r²SCAN relaxation (5 atoms, 500 k-points, 6 steps): 30 s on 4 vCPUs (Intel Xeon).", "Our DFT code, r²SCAN relaxation (5 atoms, 1,215 k-points, 5 steps): 12 s on 16 vCPUs (Intel Xeon).", "Our DFT code, r²SCAN single point with band energies (5 atoms, 500 k-points, bands at 356 k-points): 11 s on 4 vCPUs (Intel Xeon).", "Our DFT code, r²SCAN single point with density of states (5 atoms, 256 k-points, 2,048-point k-mesh for the density of states): 23 s on 4 vCPUs (Intel Xeon).", "Our DFT code, r²SCAN+SOC single point with density of states (5 atoms, 256 k-points, 2,048-point k-mesh for the density of states): 21 s on 16 vCPUs (Intel Xeon).", "Together these used 19 vCPU-minutes."]}}